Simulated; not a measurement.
{"formula": "Mg6Ni5Cu", "space_group": "Cmmm", "property": "electric field gradients and quadrupole couplings", "method": {"name": "r²SCAN", "program": "dft", "known_error": "In our tests on 74 crystals, none a known magnet or with a U, 83 quadrupole couplings lay typically 10% from the measured ones, but small ones can be far off, and in four salts with nearly degenerate d orbitals Fe's Mössbauer splittings were mostly 1.6 to 3 times too large."}, "notes": ["The gradients are those of the magnetic state, whose order, uneven filling of the orbitals or slight distortion can give a site a gradient or an asymmetry that the structure's symmetry forbids."], "caution": "Some of these results are doubtful; see the notes after them.", "structure": {"cell": {"a": 4.292, "b": 12.889, "c": 6.063}, "sites": [["Mg", "4k", 0, 0, 0.2463], ["Mg", "8n", 0, 0.3314, 0.2481], ["Ni", "2b", 0.5, 0, 0], ["Ni", "4i", 0, 0.1652, 0], ["Ni", "4j", 0, 0.1658, 0.5], ["Cu", "2c", 0.5, 0, 0.5]], "relaxed_in": "r²SCAN", "starting_structure": "a calculated one from the Alexandria database"}, "values": {"sites": null}, "ground_state": {"method": "r²SCAN", "program": "dft", "energy_above_hull_meV_per_atom": 64, "magnetic_order": "ferromagnetic"}, "notes_on_the_results": {"notes": ["The gradients are for atoms at rest. Vzz is the tensor's principal value of largest size, in 10²¹ V/m², and η its asymmetry. C_Q is the size of eQVzz/h, for ⁶³Cu, which has spin 3/2 and Q = −220 mb (Stone, IAEA, INDC(NDS)-0833, 2021). A site's number counts its element's sites in the structure's order. None is given as a value, since a gradient at Cu didn't settle.", "The gradient at Cu didn't settle, since its Vzz of about +0.35 changes by 0.10 on a coarser mesh of k-points.", "Vzz at other sites: Mg1 +0.25, Mg2 +0.17, Ni1 −0.43, Ni2 −0.07, Ni3 +0.24. Vzz at Ni2 is unsure, since it changes much with the k-points.", "At another element's site that isn't called unsure, a coarser mesh of k-points may change the gradient by up to a quarter, or by 0.04 × 10²¹ V/m² where it is small.", "The remaining notes are on the crystal's structure and ground state.", "The crystal's relaxation began in space group P2/m with 12 atoms in the primitive cell, and ended within 0.03 Å of the higher symmetry of space group Cmmm.", "DFT often gives a metal weak moments that the real one lacks, so this one's may not be real."]}, "run_times": {"this_property": ["r²SCAN single point with electric field gradients, 2 runs (12 atoms, spin-polarised): 2.5 min (540 k-points) and 2.5 min (1,050 k-points) on 16 vCPUs (Intel Xeon)."]}}